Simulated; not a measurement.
{"formula": "LaSbS3", "space_group": "P2_1/c", "property": "Mössbauer parameters", "of": {"nucleus": "121Sb"}, "method": {"name": "r²SCAN+rVV10", "program": "dft", "known_error": "In our tests its isomer shifts missed 16 measured ones by 0.5 mm/s on average, and its quadrupole couplings missed 83 measured ones of various elements, three of them Sb's, by 10% in the median."}, "notes": ["The parameters are for atoms at rest. Velocities are for the γ ray of 37.13 keV. The coupling is eQVzz, for the ground level's tabulated quadrupole moment Q of −543 mb (Stone, IAEA, INDC(NDS)-0833, 2021).", "The isomer shift is against InSb, from the density at the nucleus by a straight line that is fitted to the measured shifts of 16 sites. In our tests that line put InSb itself at +0.47 mm/s, and not at zero. How well it ranks similar crystals hasn't been tested.", "Spin–orbit coupling is left out, which can move the gradients at and beside Sb. In our tests it moved some heavy elements' by next to nothing, and Bi's in Bi₂Se₃ by over half.", "The remaining notes are on the crystal's structure and ground state.", "The gap in r²SCAN+rVV10 is typically 20 to 30% too narrow, by our tests."], "caution": "The crystal's structure or ground state is in some doubt; see the notes after the results.", "values": {"sites": {"Sb": {"isomer_shift_mm_per_s": -3.46, "quadrupole_coupling_mm_per_s": 11.7, "Vzz_1e21_V_per_m2": -26.7, "asymmetry": 0.21, "Vzz_axis": "at 46° to its shortest bond (to S)"}}}, "structure": {"cell": {"a": 7.323, "b": 7.529, "c": 10.049, "beta": 111.98}, "sites": [["La", "4e", 0.0399, 0.2451, 0.1615], ["Sb", "4e", 0.4113, 0.6477, 0.6923], ["S", "4e", 0.1548, 0.6217, 0.1378], ["S", "4e", 0.2388, 0.052, 0.9913], ["S", "4e", 0.285, 0.5125, 0.858]], "relaxed_in": "r²SCAN+rVV10", "starting_structure": "a calculated one from the Alexandria database"}, "ground_state": {"method": "r²SCAN+rVV10", "program": "dft", "energy_above_hull_meV_per_atom": 36, "magnetic_order": "none"}, "notes_on_the_results": {"notes": ["By Löwdin's projections, Sb's valence shell holds 1.73 s and 2.47 p electrons, of which the p orbital along the axis of Vzz holds 1.01 electrons, and the two across it 0.73 each on average. These counts move charge from anions to cations, so they compare only between sites with like neighbours, and to about 0.03 electron. In our tests such counts followed large changes of a gradient, but not always those of about 10%. In a few test crystals an s electron was worth about −19 mm/s of shift, and a p electron +1.", "The remaining notes are on the crystal's structure and ground state.", "The crystal's relaxation moved far from the starting structure."]}, "run_times": {"this_property": ["r²SCAN+rVV10 single point with electric field gradients (20 atoms, 72 k-points): 13 s on 16 vCPUs (AMD EPYC).", "r²SCAN+rVV10 single point (20 atoms, 72 k-points): 23 s on 16 vCPUs (AMD EPYC).", "Together these used 9.6 vCPU-minutes."]}}